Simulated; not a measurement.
{"formula": "Nb5Al2C3", "space_group": "R-3m", "property": "optical response and colour of a metal", "method": {"name": "r²SCAN", "program": "dft", "known_error": "In our tests on 21 metals, its reflectance near 633 nm missed the measured one by 4 percentage points in the median, but by 19 to 28 in copper, TiN and AuAl₂, and in an earlier test by 38 in VN."}, "notes": ["The spectrum is that of independent particles, without local fields or spin–orbit coupling. The free electrons' damping isn't calculated, but taken as 0.1 eV. The transitions between bands are smeared by 0.1 eV, and their lifetimes, which would smooth peaks and dips, are left out.", "A reflectance is a flat surface's at normal incidence, and the colour is that of its mirror reflection in daylight. They and ε are means over polarisations. The film is free-standing and has that mean ε, and the sunlight is AM1.5G. The sphere is far smaller than the wavelength, and a value for a range is a mean over photon energy.", "The lowest plasmon is taken as the first energy at which ε₁ rises through zero with an ε₂ under 2, or under 5 if that zero is sharp. The strongest peak of energy loss can lie far higher. Over 8 eV ε₁ often grazes zero, so the plasmon can be many eV wide, and another zero could have counted. Its energy hasn't been tested against measurement."], "values": {"unscreened_plasma_energy_of_free_electrons_eV": 3.34, "least_unscreened_plasma_energy_over_polarisations_eV": 1.36, "polarisation_of_plasmon_and_onset": "across c", "lowest_plasmon_eV": 21.54, "interband_onset_eV": null, "reflectance_percent": {"450 nm": 49, "550 nm": 51, "633 nm": 55, "650 nm": 56}, "permittivity_at_633_nm": {"ε1": 4.7, "ε2": 26}, "interband_ε2": {"0.5 eV": 39, "0.75 eV": 31, "1 eV": 27, "1.25 eV": 22, "1.5 eV": 28, "2 eV": 25, "3 eV": 19, "5 eV": 11}, "colour_CIELAB": {"L*": 77, "a*": 2, "b*": 3, "C*": 4}, "sunlight_absorbed_by_an_opaque_piece_percent": 46, "daylight_through_a_10_nm_film_percent": 21, "width_of_hyperbolic_range_eV": 0.0, "absorption_of_a_small_sphere_in_water_um2_per_um3": {"400 to 700 nm": 11, "700 to 1350 nm": 4.1}, "mean_interband_ε2_from_800_to_2500_nm": 28}, "structure": {"cell": {"a": 3.11, "c": 49.724}, "sites": [["Nb", "3a", 0, 0, 0], ["Nb", "6c", 0, 0, 0.1917], ["Nb", "6c", 0, 0, 0.2817], ["Al", "6c", 0, 0, 0.0966], ["C", "3b", 0, 0, 0.5], ["C", "6c", 0, 0, 0.3599]], "relaxed_in": "r²SCAN", "starting_structure": "a calculated one, made by putting other elements into a structure from the Materials Project or the Crystallography Open Database and relaxing it with the learned potential PET-OMat"}, "ground_state": {"method": "r²SCAN", "program": "dft", "energy_above_hull_meV_per_atom": 0, "magnetic_order": "none"}, "notes_on_the_results": {"notes": ["The free electrons' plasma energy is 3.34 eV (4.0 across c and 1.4 along c). The plasmon is given for light polarised across c, where the crystal conducts best. That polarisation's ε₁ first rises through zero at 0.74 eV, but with an ε₂ of 34 that is too damped to count as a plasmon. The lowest zero that is sharp, or has little loss, is the plasmon at 21.54 eV.", "Up to 8 eV, the mean ε₂ of the transitions between bands has a local peak of 28 at 1.7 eV. For light polarised across c, the ε₂ of the transitions between bands is already over 1 at 0.3 eV, the lowest energy that is looked at, so no onset is given. A clear window, in which it stays under 1 just above the plasmon, is looked for only where the plasmon lies under 5 eV.", "The absorption of a small sphere of it in water has no strong, clear peak between 0.5 and 5 eV, but rises to 46 μm² per μm³ by 5 eV. The sphere's plasmon needs ε₁ near −3.5 and a small ε₂.", "From 0.3 eV, the lowest energy that is looked at, to 0.73 eV, ε₁ is negative for one polarisation and positive for another, and that is the widest of several such stretches. But to count as hyperbolic it has to be larger in size than ε₂ in both, and no such range is 0.05 eV wide. Within that stretch it comes nearest at 0.40 eV, where ε is −61 + 64i across c and 32 + 51i along c."]}, "run_times": {"this_property": ["r²SCAN single point with independent-particle optics (10 atoms, 484 k-points, 69 empty bands): 14 min on 4 vCPUs (AMD EPYC)."]}}